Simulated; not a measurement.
{"formula": "La6SbS4", "space_group": "Cmcm", "property": "Mössbauer parameters", "of": {"nucleus": "121Sb"}, "method": {"name": "r²SCAN+rVV10", "program": "dft", "known_error": "These runs use the DFT code's usual PAW data, as the ground state did."}, "notes": ["The parameters are for atoms at rest. Velocities are for the γ ray of 37.13 keV. The coupling is eQVzz, for the ground level's tabulated quadrupole moment Q of −543 mb (Stone, IAEA, INDC(NDS)-0833, 2021).", "The hyperfine field rests on the calculated magnetic order, leaves out its orbital and dipolar parts, and isn't given as a value. At Sb in Pd₂MnSb it was 15% too large (Phys. Rev. C 13, OSTI 7362589).", "Spin–orbit coupling is left out, which can move the gradients at and beside Sb. In our tests it moved some heavy elements' by next to nothing, and Bi's in Bi₂Se₃ by over half.", "The gradients are those of the magnetic state, whose order, uneven filling of the orbitals or slight distortion can give a site a gradient or an asymmetry that the structure's symmetry forbids.", "The remaining notes are on the crystal's structure and ground state.", "r²SCAN+rVV10 can give a metal moments that are too large, or that the real one lacks, and can choose the wrong order."], "structure": {"cell": {"a": 4.243, "b": 13.673, "c": 21.179}, "sites": [["La", "4a", 0, 0, 0], ["La", "4c", 0, 0.1606, 0.25], ["La", "8f", 0, 0.2695, 0.5875], ["La", "8f", 0, 0.4577, 0.1587], ["Sb", "4c", 0, 0.8366, 0.25], ["S", "8f", 0, 0.0935, 0.1223], ["S", "8f", 0, 0.3609, 0.0378]], "relaxed_in": "r²SCAN+rVV10", "starting_structure": "a calculated one from the Alexandria database"}, "values": {"sites": {"Sb": {"isomer_shift_mm_per_s": 1.28, "quadrupole_coupling_mm_per_s": 4.67, "Vzz_1e21_V_per_m2": -10.6, "asymmetry": 0.34, "Vzz_axis": "along a", "contact_hyperfine_field_T": null}}}, "ground_state": {"method": "r²SCAN+rVV10", "program": "dft", "energy_above_hull_meV_per_atom": 46, "magnetic_order": "antiferromagnetic"}, "notes_on_the_results": {"notes": ["At Sb the calculation gives a contact hyperfine field of size 4.1 T.", "By Löwdin's projections in the DFT code, Sb's valence shell holds 1.52 s and 3.82 p electrons, of which the p orbital along the axis of Vzz holds 1.29 electrons, and the two across it 1.27 each on average. These counts move charge from anions to cations, so they compare only between sites with like neighbours, and to about 0.03 electron. In our tests an imbalance of under 0.2 electron followed the gradient poorly. In a few test crystals an s electron was worth about −19 mm/s of shift, and a p electron +1.", "The isomer shift is against InSb, from the density at the nucleus by a straight line that is fitted to the measured shifts of 16 sites. How well it ranks similar crystals hasn't been tested."]}, "run_times": {"this_property": ["r²SCAN+rVV10 single point with electric field gradients (44 atoms, 84 k-points, spin-polarised): 6.1 min on 16 vCPUs (Intel Xeon).", "r²SCAN+rVV10 single point with electric field gradients on a coarser k-mesh as a check (44 atoms, 40 k-points, spin-polarised): 75 s on 16 vCPUs (Intel Xeon).", "r²SCAN+rVV10 single point, 2 runs (44 atoms, 80 k-points, spin-polarised): 10 to 13 min each on 16 vCPUs (Intel Xeon).", "Together these used 8.1 vCPU-hours."]}}